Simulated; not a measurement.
{"formula": "CdGeAs2", "space_group": "I-42d", "property": "point defect", "of": {"defect": "Ge on Cd's site"}, "method": {"name": "DD-RSH-CAM supercell at one k-point, with the atoms held where r²SCAN+rVV10 left them after a search in PBEsol, and corrected for its size", "program": "VASP 6.6.1, with our DFT code for the band gap and the permittivities, and pydefect 0.10.1 for the correction", "known_error": "This sort of defect wasn't checked systematically, but donors' levels deeper than 0.1 eV were 0.4 eV from measured ones on average, and anion vacancies' 0.2 eV."}, "notes": ["Those differ slightly, which adds to the error of any difference between the runs, and can by itself fail a check."], "caution": "Some of these results are doubtful; see the notes after them.", "values": {"host_band_gap_eV": 0.59, "stable_charges": [2, 1, 0], "further_charges_may_be_stable": true, "transition_levels": [{"charges": "+2/+1", "above_valence_band_eV": 0.52, "below_conduction_band_eV": 0.07}, {"charges": "+1/0", "above_valence_band_eV": null, "below_conduction_band_eV": null}]}, "structure": {"cell": {"a": 5.957, "c": 11.236}, "sites": [["Cd", "4a", 0, 0, 0], ["Ge", "4b", 0, 0, 0.5], ["As", "8d", 0.2784, 0.25, 0.125]], "relaxed_in": "r²SCAN+rVV10", "starting_structure": "a calculated one from the Materials Project"}, "ground_state": {"method": "r²SCAN+rVV10", "program": "our DFT code", "energy_above_hull_meV_per_atom": 0, "magnetic_order": "none"}, "notes_on_the_results": {"notes": ["Charges from +2 to −2 were calculated, in a supercell of 48 atoms whose images lie 11.0 Å apart. There, at one mean-value k-point, away from Γ, VASP relaxed 16 defect structures with PBEsol, and then, with r²SCAN+rVV10, the best at each charge that the defect held. A relaxation stops, often at its first step in the second functional, once it is predicted to gain under 4 meV more in the first or 8 meV in the second, and that gain is counted. One that runs out of steps may have up to 50 meV left. The size correction (after Kumagai and Oba) uses a static permittivity of 15.2 to 15.7 by axis, from our DFT code's perturbation theory with r²SCAN. That functional gives this crystal a direct gap of only 0.18 eV, so the permittivity is a rough one, from a coarse k-mesh that avoids the points of high symmetry.", "VASP then ran DD-RSH-CAM on three of the defect's structures and on the perfect cell, with the atoms held. Those are the states that were stable in r²SCAN or might become so, and the hybrid hasn't tested any other charge. The valence-band top is the perfect cell's highest level, moved by r²SCAN's step from its k-point to the true top, and the gap of 0.6 eV is DD-RSH-CAM's by our DFT code. DD-RSH-CAM's share of exact exchange falls from 100% at short range to 7% at long range, which is the inverse of the crystal's electronic permittivity, and is half way between at 0.4 Å.", "As the Fermi level rises through the gap, the defect's charge goes from +2 to +1, then 0. (+2/+1) lies 0.52 eV above the valence-band top and 0.07 eV below the conduction-band bottom. (+1/0) isn't settled: at a charge of 0, a further electron may well be held like the one before it, but this method can't show by how much. It isn't known whether the defect can turn negative.", "Counting from the valence-band top, the study from r²SCAN+rVV10's energies, in HSE06's gap of 0.5 eV, has (+2/+1) at 0.39 eV; (+1/0) not settled. That puts (+2/+1) 0.13 eV below HSE06's conduction-band bottom.", "At a charge of +2, it has 4 As at 2.52 Å, where Cd had 4 As at 2.63 Å. At a charge of +1, with one unpaired electron and 50% of the atoms' spin on one Ge and two As, it has 4 As at 2.57 Å, where Cd had 4 As at 2.63 Å.", "These further numbers aren't settled. By DD-RSH-CAM's own states, at +2, +1 and 0, (+1/0) lies 0.08 eV inside the conduction band.", "Places off the site weren't searched at a charge of +2, and so small an ion may lie lower at one. Only the nearest neighbours are listed, so longer bonds may be left out.", "The remaining notes are on the crystal's structure and ground state.", "In r²SCAN+rVV10, a gap as narrow as this crystal's is often half the real one, or less."]}, "run_times": {"this_property": ["Our DFT code, r²SCAN DFPT permittivity and Born charges with their ground state (8 atoms, 200 k-points, further k-points of its own for the field's response): 86 s on 16 vCPUs (AMD EPYC).", "Our DFT code, RPA@r²SCAN dielectric matrix at one q-point with its ground state (8 atoms, 4 k-points, 832 empty bands, 150 eV screening cutoff): 15 s on 16 vCPUs (AMD EPYC).", "Our DFT code, DD-RSH-CAM single point (8 atoms, 75 k-points): 41 s on 16 vCPUs (AMD EPYC).", "Our DFT code, DD-RSH-CAM's screened stand-in single point with band energies (8 atoms, 75 k-points, bands at 3 k-points): 56 s on 16 vCPUs (AMD EPYC).", "Our DFT code, r²SCAN single point, 2 runs (8 atoms): 5 s (75 k-points) and 8 s (200 k-points) on 4 vCPUs (AMD EPYC).", "Our DFT code, r²SCAN single point with band energies, 4 runs (8 atoms): from 6 s (147 k-points, bands at 3 k-points) to 13 s (5×5×5 k-mesh, bands at 4 k-points) on 4 vCPUs (AMD EPYC), summing to 39 s.", "Our DFT code, HSE06 single point (8 atoms, 75 k-points): 23 s on 16 vCPUs (AMD EPYC).", "Our DFT code, HSE06 single point with band energies (8 atoms, 75 k-points, bands at 3 k-points): 57 s on 16 vCPUs (AMD EPYC).", "Our DFT code, r²SCAN DFPT permittivity and Born charges with their ground state (8 atoms, 75 k-points): 13 min on 4 vCPUs (AMD EPYC).", "Our DFT code, r²SCAN DFPT Γ-point phonons with their ground state (8 atoms, 75 k-points): 9.9 min on 16 vCPUs (AMD EPYC).", "pydefect, finite-size charge corrections, 18 runs: 2 to 3 s each on 4 vCPUs, summing to 41 s.", "Its runs, timed or not, include those on the perfect crystal, and the semilocal search for the defect's structures."]}}